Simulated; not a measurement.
{"formula": "Cs2CrO4", "space_group": "Pnma", "property": "surface energy and band edges", "of": {"face": "(0 0 1)", "termination": "Cs, with 2 O at 0.55 Å beneath it as cut"}, "method": {"name": "r²SCAN on a slab, with HSE06 for the band edges that are marked so", "program": "dft", "known_error": "In our tests on ten faces, ionisation energies were on average 0.4 eV off in HSE06 and 0.8 in r²SCAN, and up to 1.1 and 1.7 too low (MgO), and seven faces' affinities 0.3 and 0.4 eV off on average, and up to 0.9 and 1.2; the surface energy is untested."}, "notes": ["The band edges are the crystal's own, and leave out the face's states in the gap.", "The cut breaks 22.6 Cs–O (3.10 to 3.77 Å) bonds per nm², for the two new faces together.", "The slab is bare and stoichiometric. A learned potential (PET-OMat) chose its cut and starting positions, from which r²SCAN relaxed it, with its middle held. A reconstruction may have been missed.", "The remaining notes are on the crystal's structure and ground state.", "In a chromate or an alkali metal's vanadate, the gap in r²SCAN can be too wide, as four were by 15 to 23% in our tests."], "values": {"surface_energy_J_per_m2": 0.2, "ionisation_energy_eV": 5.54, "electron_affinity_eV": 2.05, "ionisation_energy_hse06_eV": 6.27, "electron_affinity_hse06_eV": 1.62, "gap_at_face_eV": 3.38, "filled_surface_states_above_valence_top_eV": 0.11, "tensile_surface_stress_averaged_over_directions_N_per_m": 0.1, "outer_atoms_move_out_from_slab_middle_A": {"Cs": -0.1}}, "structure": {"cell": {"a": 8.452, "b": 6.295, "c": 11.216}, "sites": [["Cs", "4c", 0.0153, 0.25, 0.1949], ["Cs", "4c", 0.3315, 0.25, 0.9101], ["Cr", "4c", 0.2647, 0.25, 0.5799], ["O", "4c", 0.208, 0.25, 0.4393], ["O", "4c", 0.4583, 0.25, 0.5876], ["O", "8d", 0.1948, 0.0361, 0.6455]], "relaxed_in": "r²SCAN", "starting_structure": "a measured one from the Crystallography Open Database", "slab": {"atoms": 56, "thickness_A": 22.4, "surface_cell": {"a": 6.29, "b": 8.45, "gamma": 90.0}}}, "ground_state": {"method": "r²SCAN", "program": "dft", "energy_above_hull_meV_per_atom": 0, "magnetic_order": "none"}, "run_times": {"this_property": ["The learned potential PET-OMat, first guess at the structure, which DFT may not use (28 atoms): 10 s on 4 vCPUs (Intel Xeon).", "The learned potential PET-OMat, screening and relaxations of candidate slabs, 3 runs (at most 128 atoms): from 4.1 min (1 face) to 13 min (13 faces) on 16 vCPUs (AMD EPYC), summing to 23 min.", "r²SCAN relaxation in a fixed cell (28 atoms, 6 k-points, cell with vacuum, 6 steps): 12 s on 16 vCPUs (AMD EPYC).", "r²SCAN single point, 2 runs (28 atoms): 20 s (36 k-points) and 55 s (12 k-points, cell with vacuum) on 4 vCPUs (Intel Xeon 6975P-C).", "r²SCAN relaxation in a fixed cell, 9 runs (6 k-points, cell with vacuum): from 24 s (56 atoms, 5 steps) to 2.3 min (84 atoms, 6 steps) on 16 vCPUs, summing to 8.5 min.", "r²SCAN single point, 10 runs (cell with vacuum): from 19 s (56 atoms, 12 k-points) to 80 s (84 atoms, 8 k-points) on 16 vCPUs, summing to 6.3 min.", "r²SCAN single point, 6 runs: from 43 s (28 atoms, 32 k-points) to 77 s (56 atoms, 4 k-points, cell with vacuum) on 4 vCPUs (Intel Xeon), summing to 5.1 min.", "r²SCAN single point with band energies, 5 runs (cell with vacuum): from 45 s to 2.8 min (both of those: 84 atoms, 8 k-points, bands at 14 k-points) on 16 vCPUs, summing to 7.1 min.", "r²SCAN single point with band energies, 2 runs (28 atoms, bands at 1 k-point): 25 s (18 k-points) and 29 s (12 k-points) on 4 vCPUs (Intel Xeon).", "HSE06 single point with band energies (28 atoms, 12 k-points, bands at 4 k-points): 19 s on 16 vCPUs (AMD EPYC).", "HSE06 single point, 5 runs (cell with vacuum): from 21 s (28 atoms, 4 k-points) to 90 s (56 atoms, 4 k-points) on 16 vCPUs, summing to 4.0 min.", "Together these used 14 vCPU-hours.", "These runs were for 5 cuts of its faces together."]}}